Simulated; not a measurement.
{"material": "amorphous Si₄₇La₂₇Y₂₆ oxide", "family": "silicate, aluminate and oxynitride glasses", "design": {"Al": 0, "Mg": 0, "Sr": 0, "La": 27, "Y": 26, "Sc": 0, "Ta": 0, "Ti": 0, "nitrogen": 0}, "nominal_atomic_percent": {"Si": 17.18, "La": 9.87, "Y": 9.51, "O": 63.44}, "method": "A learned potential (a NEP fitted to r²SCAN) cooled 16 melts of about 402 atoms from 3722 K at 7 K/ps in LAMMPS. Anions were kept from pairing in the melts, and any percentage of N in the name is of the anions. The densities and neighbours are the potential's, at 300 K, over the 16 that stayed amorphous. The mean coordination counts the anions around a cation, which lie within 3.2 Å of La, 2.1 Å of Si and 3 Å of Y. The neighbours are counted in the same way. The rest are means over small cells, which the potential quenched faster. r²SCAN in the DFT code relaxed the atoms without spin, in a cell whose volume the potential had set, and HSE06 was run on the result. A gap lies between a cell's highest filled and lowest empty levels at Γ, so tail and defect states count. The formation energy is from the elements' crystals and O₂ and N₂ molecules, with no correction. The quench is many orders of magnitude faster than any real melt's, and the glass has no hydrogen or pores, so a deposited film may be denser or lighter. This composition may crystallise or unmix when it is really melted.", "check_against_measurements": {"summary": "This method's density was compared with 56 measurements on bulk silicate, aluminate and oxynitride glasses, of which 23 were new after the potential's last refit. It was 4% low on average and 11% low at worst, in the only glass with Ta, and a change between two glasses was off by 3.7% (root mean square). Only one glass had Ti, and every one with nitrogen also had Mg, Sr, Sc, Y or La. The number density is the same quantity over the known mean mass, so it has the same errors. No deposited film was compared, and nor was any gap, formation energy or coordination number.", "properties": {"density": {"bar": "met", "least_change_taken_as_resolved": "8%"}, "number density": {"bar": "met", "least_change_taken_as_resolved": "8%"}}}, "density_g_per_cm3": {"mean": 4.334, "standard_error": 0.009}, "atoms_per_nm3": {"mean": 70.255, "standard_error": 0.155}, "mean_coordination": {"mean": 5.598, "standard_error": 0.015}, "formation_energy_ev_per_atom": {"mean": -3.401, "standard_error": 0.006}, "r2scan_gap_ev": {"mean": 4.615, "standard_error": 0.06}, "hse06_gap_ev": {"mean": 5.793, "standard_error": 0.062}, "each_glass_density_g_per_cm3": [4.297, 4.305, 4.324, 4.305, 4.368, 4.416, 4.34, 4.314, 4.304, 4.319, 4.286, 4.342, 4.398, 4.303, 4.368, 4.356], "neighbours": {"La": {"O": {"number": 7.339, "distance_angstrom": 2.577}}, "Si": {"O": {"number": 4.001, "distance_angstrom": 1.636}}, "Y": {"O": {"number": 6.674, "distance_angstrom": 2.366}}}, "small_cells": {"asked": 6, "relaxed": 6, "with_hse06": 6, "whose_relaxation_ended_early": 0, "with_crystalline_order": 0}, "run_times": ["a learned potential's quench at 7 K/ps in LAMMPS, 4 melts to a run, 4 runs (402 atoms): 4,657 to 4,738 s each on 4 vCPUs (AMD EPYC).", "a learned potential's quench of 6 small cells in LAMMPS (82 atoms): 244 s on 4 vCPUs (AMD EPYC).", "r²SCAN relaxation, 6 runs (82 atoms): 36 to 215 s each on 16 vCPUs (AMD EPYC, Intel Xeon).", "r²SCAN single point, 6 runs (82 atoms): 6 to 12 s each on 16 vCPUs (AMD EPYC, Intel Xeon).", "HSE06 single point, 6 runs (82 atoms): 17 to 40 s each on 16 vCPUs (AMD EPYC, Intel Xeon)."]}